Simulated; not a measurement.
{"formula": "Nb2Ru2SbAs", "space_group": "Pm", "property": "spin–orbit splittings at the band edges", "method": {"name": "r²SCAN with spin–orbit coupling", "program": "dft", "known_error": "In our tests on 11 semiconductors with no atom heavier than tellurium, r²SCAN's split-off energies were typically 5% under the measured ones (in Carrier and Wei, arXiv:cond-mat/0403409), while its gaps are usually too narrow, and its spin splittings have had only one test against measurement (Sakano et al., arXiv:1205.3005)."}, "notes": ["The bands, and so the gap, were made self-consistent with spin–orbit coupling, with no atom moved.", "Coordinates of k are in the reciprocal axes of the conventional cell."], "caution": "Some of these results are doubtful; see the notes after them.", "values": {"r²SCAN_gap_without_the_coupling_eV": 0.48, "r²SCAN_gap_with_the_coupling_eV": 0.48, "valence_top_at": "zone-boundary point k = (0.5, 0.5, −0.5)", "conduction_bottom_at": "zone-boundary point k = (0, 0.5, 0)", "valence_spin_splitting_meV": 0, "valence_spin_splitting_coefficient_α_eV_Å": 0.06, "conduction_spin_splitting_meV": 0, "conduction_spin_splitting_coefficient_α_eV_Å": "under 0.05"}, "structure": {"cell": {"a": 10.482, "b": 4.277, "c": 10.493, "beta": 109.49}, "sites": [["Nb", "1a", 0, 0, 0], ["Nb", "1a", 0.2433, 0, 0.7522], ["Nb", "1a", 0.4949, 0, 0.4888], ["Nb", "1a", 0.7491, 0, 0.2467], ["Nb", "1b", 0.1216, 0.5, 0.3649], ["Nb", "1b", 0.369, 0.5, 0.1232], ["Nb", "1b", 0.6265, 0.5, 0.8766], ["Nb", "1b", 0.87, 0.5, 0.6216], ["Ru", "1a", 0.2432, 0, 0.9994], ["Ru", "1a", 0.4974, 0, 0.7479], ["Ru", "1a", 0.741, 0, 0.4911], ["Ru", "1a", 0.9996, 0, 0.2431], ["Ru", "1b", 0.1196, 0.5, 0.6282], ["Ru", "1b", 0.3698, 0.5, 0.3642], ["Ru", "1b", 0.6282, 0.5, 0.1275], ["Ru", "1b", 0.8774, 0.5, 0.8774], ["Sb", "1a", 0.4969, 0, 0.9992], ["Sb", "1a", 0.7475, 0, 0.7467], ["Sb", "1a", 0.997, 0, 0.4957], ["Sb", "1b", 0.3703, 0.5, 0.6204], ["As", "1a", 0.2467, 0, 0.2459], ["As", "1b", 0.1215, 0.5, 0.8746], ["As", "1b", 0.6215, 0.5, 0.3699], ["As", "1b", 0.8737, 0.5, 0.1225]], "relaxed_in": "r²SCAN", "starting_structure": "a calculated one from the Open Quantum Materials Database"}, "ground_state": {"method": "r²SCAN", "program": "dft", "energy_above_hull_meV_per_atom": 18, "magnetic_order": "none"}, "notes_on_the_results": {"notes": ["r²SCAN's gap with the coupling, 0.48 eV, is well under HSE06's with spin–orbit coupling, 0.94, which can make the spin splittings many times too large.", "Without the coupling, neither edge is a threefold level that lies clear of the other bands, so no split-off energy is given.", "Spins at the valence edge: the band's two branches lie within 1 meV of each other. Near the zone-boundary point k = (0.5, 0.5, −0.5) they part by 2αk, with a linear coefficient α of 0.06 eV Å along [3 0 −2] and next to nothing across it. The spins keep mostly to one axis, along [0 1 0]. Their component along it makes up 92% of their squared length, with each direction of k weighted by its splitting squared. Rashba's pattern makes up 70% of the spins' squared length, with the same weights.", "Spins at the conduction edge: the band's two branches lie within 1 meV of each other. Near the zone-boundary point k = (0, 0.5, 0) they have no splitting that is linear in k, or one with a coefficient under 0.05 eV Å. The fit gives about 0.007, which is too small to be resolved here.", "The remaining notes are on the crystal's structure and ground state.", "In r²SCAN, a gap as narrow as this crystal's is often half the real one, or less."]}, "run_times": {"this_property": ["r²SCAN+SOC single point with band energies (24 atoms, 40 k-points, with a search for the band edges over many further k-points): 2.5 min on 16 vCPUs (AMD EPYC)."]}}